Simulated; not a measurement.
{"formula": "FeNiRh2", "space_group": "I4/mmm", "property": "magnetic ground state among collinear orders", "method": {"name": "r²SCAN", "program": "dft", "known_error": "On metals of V to Ni other than oxides and halides in our tests, it told rightly whether a magnet has a net moment or is an antiferromagnet in 82 of 96, made strong magnets' net moments 14% too large on average, and gave moments to 13 of 22 that have no magnetic order. Its competing phases and elements may have used any of our builds. Put on one zero, their energies agreed within 0.13 meV per atom in nine of ten, but about one magnetic run in fifty ended in another state."}, "notes": ["The moments are spins alone, and a site's is that within a sphere whose radius is about 0.4 of its atom's shortest bond.", "r²SCAN puts the magnetic metals Cr, Fe and Co too low in energy beside many of their compounds, so one that has been made can seem unstable, most of all where that element is among its competing phases.", "Plain r²SCAN's moments in the antiferromagnetic metals that we tested were about right where the measured ones are large, but 1 to 2 μB too high where those are about 2 μB or less. Plain r²SCAN also gives moments, small or large, to many metals that have no magnetic order."], "caution": "Some of these results are doubtful; see the notes after them.", "structure": {"cell": {"a": 3.846, "c": 6.872}, "sites": [["Fe", "2a", 0, 0, 0], ["Ni", "2b", 0, 0, 0.5], ["Rh", "4d", 0, 0.5, 0.25]], "relaxed_in": "r²SCAN", "starting_structure": "a calculated one from the Alexandria database"}, "values": {"magnetic_order": "antiferromagnetic", "kind_of_order_is_decided_in_this_method": true, "net_moment_μB_per_formula_unit": 0.0, "site_moments_μB": {"Fe": [3.28, -3.28], "Ni": [0.93, -0.93]}, "list_of_orders": [{"order": "the ground state's order (spins opposed in all of the Fe–Fe pairs at 3.81 Å, half at 4.45 Å and none at 7.07 Å)", "energy_meV_per_magnetic_atom": -18.0}, {"order": "spins opposed in none of the Fe–Fe pairs at 3.81 Å, all at 4.45 Å and none at 7.07 Å", "energy_meV_per_magnetic_atom": -6.4}, {"order": "parallel spins", "energy_meV_per_magnetic_atom": 0}, {"order": "spins opposed in half of the Fe–Fe pairs at 3.81 Å, 1/4 at 4.45 Å and none at 7.07 Å", "energy_meV_per_magnetic_atom": 6.2}]}, "ground_state": {"method": "r²SCAN", "program": "dft", "energy_above_hull_meV_per_atom": 52}, "notes_on_the_results": {"notes": ["By their coarse meshes of k-points, the list's energies can be several meV off.", "Spins are opposed in half of the Fe–Ni pairs at 2.72 Å and in none at 3.44 Å. The spins form alternating (110) layers, 2.7 Å apart.", "This is the lowest state found from ten collinear starts. The list's distances and energies, per Fe or Ni atom, are from rougher runs with fewer k-points, on the structure relaxed from parallel spins. With the two compared states relaxed and with the full k-points, this state lies 26 meV per Fe or Ni atom below parallel spins. The list leaves out further states, from +9.4 up.", "By our own fit to the orders' energies, the couplings compete. So a non-collinear order, which this search leaves out, is likely to be lower.", "In its magnetic order, a distortion strains the crystal by up to 0.3%, which is averaged out in the structure that is given."]}}